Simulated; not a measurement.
{"formula": "Ti2Te3S", "space_group": "Pm", "property": "band gap", "method": {"name": "HSE06, without phonons or spin–orbit coupling, but for the values that name the coupling", "program": "dft", "known_error": "In our tests HSE06 closed several narrow gaps, of up to 0.3 eV, and an optical one of 0.75 eV. A zero can also be false where the real crystal has a lower symmetry."}, "notes": ["The calculation keeps the crystal's symmetry, so it could miss a gap that needs orbitals or charges to order, or atoms to pair."], "values": {"band_gap_eV": 0.0, "band_gap_with_spin_orbit_eV": 0.0}, "structure": {"cell": {"a": 6.378, "b": 3.674, "c": 6.604, "beta": 90.86}, "sites": [["Ti", "1a", 0, 0, 0], ["Ti", "1b", 0.4729, 0.5, 0.9917], ["Te", "1a", 0.3144, 0, 0.7156], ["Te", "1a", 0.657, 0, 0.2477], ["Te", "1b", 0.8146, 0.5, 0.7321], ["S", "1b", 0.1555, 0.5, 0.1845]], "relaxed_in": "r²SCAN+rVV10", "starting_structure": "a calculated one from the Open Quantum Materials Database"}, "ground_state": {"method": "r²SCAN+rVV10", "program": "dft", "energy_above_hull_meV_per_atom": 18, "band_gap_eV": 0.0, "band_gap_with_spin_orbit_eV": 0.0, "magnetic_order": "none"}, "notes_on_the_results": {"notes": ["When HSE06 is made self-consistent with spin–orbit coupling, there is still no gap."]}, "run_times": {"this_property": ["HSE06 single point with band energies (6 atoms, 96 k-points, bands at 12 k-points): 22 s on 16 vCPUs (AMD EPYC).", "HSE06 single point (6 atoms, 96 k-points): 15 s on 16 vCPUs (AMD EPYC).", "r²SCAN+SOC single point with band energies (6 atoms, 168 k-points, with a search for the band edges over many further k-points): 12 s on 16 vCPUs (AMD EPYC).", "HSE06+SOC single point with band energies (6 atoms, 96 k-points, bands at 2 k-points): 3.1 min on 16 vCPUs (AMD EPYC).", "r²SCAN single point, 2 runs (6 atoms): 7 s (54 k-points) and 25 s (560 k-points) on 4 vCPUs (AMD EPYC).", "r²SCAN single point with band energies (6 atoms, 288 k-points, bands at 384 k-points): 13 s on 16 vCPUs (AMD EPYC).", "Together these used 68 vCPU-minutes."]}}